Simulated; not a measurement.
{"formula": "InGaAs2", "space_group": "I-42d", "property": "core-level binding energy in X-ray photoemission", "of": {"line": "Ga 2p3/2"}, "method": {"name": "HSE06 without the valence electrons' spin–orbit coupling, with a core electron taken out of one atom in a supercell of 64 atoms, and the valence electrons relaxed (ΔSCF)", "program": "our DFT code", "known_error": "In our tests without moments, this calculation in HSE06 put 15 measured lines of elements past Ti too low by 0.4 to 2.8 eV, so only differences between one element's crystals should be set against measurements."}, "notes": ["The hole leaves the supercell charged. Our DFT code adds 0.14 eV for its periodic images, with the electrons' permittivity of 12.2 to 12.3 that it gives in r²SCAN.", "Counted from the valence band's top, an energy tells as much of that top as of the atom's charge, and a spectrum that is counted from the Fermi level would lie higher.", "The energies are the calculation's own, with no measured line to set their scale. In the supercell, our DFT code's search for a lower state of the electrons was off. Satellites, vibrations and surfaces are left out.", "The remaining notes are on the crystal's structure and ground state.", "Only estimates put some other structures of this formula higher, so one may still be lower. They rest partly on a stored DFT result in VASP's r²SCAN+rVV10, shifted by a fit to the scale of our DFT code's r²SCAN+rVV10, and partly on a structure that a learned potential relaxed, and DFT didn't."], "caution": "The crystal's structure or ground state is in some doubt; see the notes after the results.", "values": {"binding_energy_from_the_valence_band_top_eV": 1113.67, "counted_from": "the valence band's top"}, "structure": {"cell": {"a": 5.875, "c": 11.654}, "sites": [["In", "4a", 0, 0, 0], ["Ga", "4b", 0, 0, 0.5], ["As", "8d", 0.2757, 0.25, 0.125]], "relaxed_in": "r²SCAN+rVV10", "starting_structure": "a calculated one from the Alexandria database"}, "ground_state": {"method": "r²SCAN+rVV10", "program": "our DFT code", "energy_above_hull_meV_per_atom": 8, "magnetic_order": "none"}, "notes_on_the_results": {"notes": ["The same calculation in plain r²SCAN gives 1119.27 eV. Part of that difference is the core's own, and alike in all of the element's crystals.", "The remaining notes are on the crystal's structure and ground state.", "At its size, the gap in r²SCAN+rVV10 is typically 20 to 40% too narrow, by our tests, and can be under half the real one."]}, "run_times": {"this_property": ["Our DFT code, HSE06 single point (8 atoms, 72 k-points): 26 s on 16 vCPUs (AMD EPYC).", "Our DFT code, r²SCAN DFPT permittivity and Born charges with their ground state (8 atoms, 144 k-points, further k-points of its own for the field's response): 78 s on 16 vCPUs (AMD EPYC).", "pydefect, image-charge correction: 2 s on 4 vCPUs (AMD EPYC).", "Our DFT code, HSE06 ΔSCF core-level binding energy from a ground state and a spin-polarised core-hole run (64 atoms, 9 k-points): 43 min on 32 vCPUs (Intel Xeon).", "Our DFT code, r²SCAN+rVV10 single point (8 atoms, 72 k-points): 9 s on 4 vCPUs (AMD EPYC).", "Our DFT code, r²SCAN single point (8 atoms, 72 k-points): 7 s on 4 vCPUs (AMD EPYC).", "Our DFT code, r²SCAN ΔSCF core-level binding energy from a ground state and a spin-polarised core-hole run (64 atoms, 9 k-points): 3.0 min on 16 vCPUs (AMD EPYC).", "Together these used 24 vCPU-hours."]}}